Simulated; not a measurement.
{"material": "amorphous La₀.₆Al₀.₄O₁.₅ on GaAs", "family": "amorphous insulators on silicon, germanium and other cubic channels", "design": {"channel": "GaAs", "host": "La", "guest": "Al", "share": 0.4, "nitrogen": 0}, "what": "one cell of amorphous La₀.₆Al₀.₄O₁.₅", "formula": "Al16La24O60", "method": "Quenched from the melt with the learned potential PET-MAD, which also gave the vibrations, and relaxed with its cell in r²SCAN (our DFT code). The gap with vibrations is from one snapshot, so its difference from the gap at rest is noisy. A gap is at Γ. It passes over one filled level for every 20 anions, and up to as many empty ones that are spread over fewer than ten atoms. The optical permittivity is from r²SCAN in VASP.", "check_against_measurements": {"summary": "This method failed its check, against internal photoemission from one group on 12 channels and photoemission from seven groups on silicon. Between channels, a change in the insulator's conduction edge over the channel's valence edge was 0.68 eV off (root mean square), where 0.5 was allowed and predicting no change gives 0.70. A change of insulator was 0.69 eV off for electrons, against 0.64, and 0.87 for holes, against 0.92. Without silica, both were about twice as far off as predicting no change. Against internal photoemission, the conduction edges of insulators other than silica lay 0.5 eV too low on silicon, on average, and 0.5 eV too high on germanium. Barriers for holes were 0.7 eV too high on average, and Al₂O₃'s and HfO₂'s on silicon 0.9 to 2.3 eV too high. Nine of the alloy channels weren't compared, SiGe among them. The channel's gap, which the barrier for electrons subtracts, is unchecked, as are the density, the permittivity and the bonds.", "properties": {}}, "caveats": ["By our own rule, a cell is partly crystallised if its cations' strongest Bragg peak is over half a perfect crystal's. Glassy ones have 0.15 to 0.4 of it, and some lie between.", "The hybrid's gaps of these glasses can miss those of real films by about 2 eV either way. Silica's is 9.9 eV against a measured 8.9 (Afanas'ev and Stesmans, 2000)."], "quench_ps": 13.8, "partly_crystallised": false, "density_g_cm3": 5.002, "optical_permittivity_zz": 3.471, "gap_ev": {"r2scan": 3.957, "hse06": 4.967, "dielectric_dependent_pbe0": 6.034, "dielectric_dependent_pbe0_with_vibrations": 5.939}, "cations": {"Al": {"anions_around": 4.125, "median_bond_angstrom": 1.767}, "La": {"anions_around": 6.833, "median_bond_angstrom": 2.504}}, "largest_force_left_ev_angstrom": 0.023, "structure_from_learned_potential": {"lattice_angstrom": [[11.561, 0.0, 0.0], [0.0, 11.561, 0.0], [0.0, 0.0, 11.561]], "sites_fractional": [["La", 0.1235, 0.2363, 0.2213], ["La", 0.286, 0.3404, 0.799], ["O", 0.2499, 0.4538, 0.5763], ["Al", 0.6364, 0.1218, 0.7019], ["Al", 0.7748, 0.4994, 0.928], ["O", 0.0637, 0.0787, 0.3553], ["La", 0.5905, 0.8428, 0.7355], ["Al", 0.2039, 0.9916, 0.1192], ["O", 0.1756, 0.4678, 0.9375], ["O", 0.5562, 0.3881, 0.3096], ["La", 0.3326, 0.7495, 0.1835], ["O", 0.0064, 0.4138, 0.6055], ["La", 0.3853, 0.6314, 0.6096], ["Al", 0.8912, 0.3656, 0.1296], ["O", 0.4626, 0.9219, 0.2454], ["O", 0.2893, 0.9948, 0.4104], ["O", 0.1643, 0.8922, 0.2287], ["La", 0.4479, 0.2881, 0.146], ["O", 0.094, 0.2505, 0.7586], ["O", 0.7449, 0.2028, 0.3587], ["Al", 0.1165, 0.5168, 0.6119], ["La", 0.4273, 0.047, 0.9272], ["La", 0.9326, 0.6972, 0.7835], ["O", 0.3713, 0.6367, 0.3537], ["O", 0.2958, 0.1018, 0.1791], ["O", 0.5194, 0.515, 0.52], ["O", 0.9119, 0.7454, 0.5865], ["O", 0.8676, 0.8198, 0.1684], ["La", 0.9116, 0.4674, 0.4267], ["O", 0.0825, 0.8509, 0.4562], ["La", 0.9362, 0.9692, 0.5711], ["O", 0.8318, 0.5106, 0.785], ["Al", 0.8219, 0.7923, 0.3152], ["O", 0.9139, 0.2172, 0.1523], ["Al", 0.3782, 0.0394, 0.2947], ["La", 0.6473, 0.4724, 0.6732], ["La", 0.6712, 0.8113, 0.0839], ["La", 0.9804, 0.6614, 0.1128], ["O", 0.796, 0.6341, 0.9979], ["Al", 0.1501, 0.9522, 0.3696], ["O", 0.1111, 0.6107, 0.7295], ["O", 0.7409, 0.0047, 0.6974], ["La", 0.7404, 0.1635, 0.0095], ["La", 0.9212, 0.0213, 0.2079], ["Al", 0.7632, 0.2277, 0.5073], ["La", 0.6336, 0.0101, 0.3407], ["O", 0.6487, 0.2689, 0.1431], ["O", 0.1784, 0.6034, 0.1715], ["O", 0.6299, 0.1691, 0.5579], ["O", 0.5418, 0.1963, 0.9663], ["O", 0.5593, 0.6426, 0.7392], ["O", 0.9461, 0.905, 0.7795], ["O", 0.4809, 0.1434, 0.3347], ["O", 0.3152, 0.1971, 0.612], ["O", 0.0578, 0.6792, 0.9378], ["O", 0.805, 0.4216, 0.2471], ["O", 0.8375, 0.3743, 0.9878], ["La", 0.907, 0.3063, 0.7552], ["Al", 0.552, 0.321, 0.8709], ["O", 0.0234, 0.4398, 0.1318], ["O", 0.4891, 0.3498, 0.7305], ["La", 0.4724, 0.5862, 0.927], ["O", 0.278, 0.158, 0.8951], ["O", 0.4474, 0.8258, 0.6047], ["O", 0.0564, 0.3554, 0.37], ["O", 0.6815, 0.2371, 0.7951], ["La", 0.5607, 0.591, 0.3274], ["La", 0.322, 0.9924, 0.6193], ["O", 0.5103, 0.0417, 0.7399], ["O", 0.9183, 0.6803, 0.3513], ["O", 0.8903, 0.1791, 0.5749], ["O", 0.8347, 0.9284, 0.383], ["O", 0.0902, 0.5967, 0.4818], ["O", 0.2947, 0.9113, 0.0325], ["O", 0.4735, 0.8261, 0.902], ["O", 0.5115, 0.6629, 0.1277], ["O", 0.6763, 0.7629, 0.2983], ["O", 0.0806, 0.057, 0.0689], ["Al", 0.0074, 0.7228, 0.4716], ["La", 0.1034, 0.063, 0.8433], ["O", 0.2841, 0.2959, 0.3817], ["O", 0.3249, 0.5638, 0.7883], ["O", 0.7154, 0.0088, 0.161], ["O", 0.2576, 0.3796, 0.1603], ["Al", 0.1877, 0.6048, 0.8691], ["O", 0.1159, 0.0419, 0.6264], ["Al", 0.1671, 0.4746, 0.086], ["Al", 0.3185, 0.8243, 0.9092], ["La", 0.1267, 0.233, 0.5399], ["Al", 0.6914, 0.3199, 0.2754], ["O", 0.43, 0.3859, 0.9585], ["O", 0.6342, 0.4532, 0.8945], ["O", 0.2639, 0.9124, 0.8008], ["O", 0.7266, 0.9258, 0.9198], ["Al", 0.8276, 0.9864, 0.8241], ["O", 0.2849, 0.6895, 0.9629], ["O", 0.8927, 0.1172, 0.8682], ["La", 0.2304, 0.4862, 0.3552], ["La", 0.4476, 0.2917, 0.4963], ["O", 0.7613, 0.379, 0.5291]]}, "structure_after_r2scan": {"lattice_angstrom": [[11.745, -0.179, 0.048], [-0.179, 11.56, 0.06], [0.048, 0.06, 11.557]], "sites_fractional": [["La", 0.124, 0.2333, 0.2251], ["La", 0.2823, 0.3462, 0.8027], ["O", 0.2427, 0.4591, 0.5759], ["Al", 0.6347, 0.1303, 0.7113], ["Al", 0.7764, 0.497, 0.9329], ["O", 0.0633, 0.0721, 0.3487], ["La", 0.585, 0.8482, 0.7334], ["Al", 0.2103, 0.9918, 0.1209], ["O", 0.1732, 0.473, 0.9383], ["O", 0.5607, 0.388, 0.2924], ["La", 0.3415, 0.7539, 0.1829], ["O", 0.0079, 0.4129, 0.6048], ["La", 0.3912, 0.629, 0.6043], ["Al", 0.8973, 0.3632, 0.1294], ["O", 0.4613, 0.9294, 0.2455], ["O", 0.2832, 0.9888, 0.4135], ["O", 0.1676, 0.8883, 0.2271], ["La", 0.4391, 0.2878, 0.1528], ["O", 0.0892, 0.2514, 0.7622], ["O", 0.7468, 0.2128, 0.3721], ["Al", 0.1127, 0.5227, 0.6116], ["La", 0.4215, 0.0565, 0.9257], ["La", 0.9273, 0.7064, 0.7878], ["O", 0.3759, 0.6363, 0.3527], ["O", 0.2992, 0.1028, 0.1864], ["O", 0.5256, 0.5091, 0.5165], ["O", 0.9077, 0.746, 0.5899], ["O", 0.8775, 0.8138, 0.1663], ["La", 0.9138, 0.46, 0.4215], ["O", 0.073, 0.85, 0.4534], ["La", 0.9379, 0.9736, 0.5604], ["O", 0.8298, 0.5112, 0.789], ["Al", 0.8209, 0.7902, 0.3112], ["O", 0.9167, 0.2149, 0.1509], ["Al", 0.3775, 0.0382, 0.3045], ["La", 0.6467, 0.473, 0.6778], ["La", 0.6888, 0.7897, 0.0688], ["La", 0.9909, 0.6621, 0.1143], ["O", 0.8083, 0.6244, 0.0092], ["Al", 0.1472, 0.9481, 0.3662], ["O", 0.1056, 0.6126, 0.7303], ["O", 0.7334, 0.014, 0.7102], ["La", 0.7394, 0.1747, 0.0059], ["La", 0.9279, 0.0134, 0.1888], ["Al", 0.7628, 0.2335, 0.519], ["La", 0.6386, 0.0316, 0.2992], ["O", 0.6378, 0.211, 0.1757], ["O", 0.185, 0.604, 0.1728], ["O", 0.6279, 0.1891, 0.5728], ["O", 0.5379, 0.2071, 0.9768], ["O", 0.5577, 0.6442, 0.7349], ["O", 0.9531, 0.9166, 0.762], ["O", 0.4771, 0.1402, 0.3541], ["O", 0.315, 0.2033, 0.6164], ["O", 0.0607, 0.6875, 0.9358], ["O", 0.8024, 0.4122, 0.2385], ["O", 0.836, 0.3704, 0.9908], ["La", 0.9067, 0.3126, 0.7511], ["Al", 0.5462, 0.3304, 0.8814], ["O", 0.0252, 0.4427, 0.1335], ["O", 0.4862, 0.3583, 0.7419], ["La", 0.4652, 0.5896, 0.9229], ["O", 0.275, 0.164, 0.896], ["O", 0.4334, 0.8266, 0.6097], ["O", 0.0595, 0.3521, 0.3702], ["O", 0.6799, 0.2462, 0.8042], ["La", 0.5616, 0.5892, 0.3198], ["La", 0.3186, 0.9945, 0.6211], ["O", 0.5077, 0.0482, 0.7432], ["O", 0.9088, 0.6768, 0.3566], ["O", 0.887, 0.1797, 0.5823], ["O", 0.8274, 0.9304, 0.3701], ["O", 0.0832, 0.5979, 0.4798], ["O", 0.3, 0.9145, 0.0345], ["O", 0.4722, 0.8346, 0.9005], ["O", 0.5098, 0.6621, 0.1205], ["O", 0.6811, 0.75, 0.2834], ["O", 0.0906, 0.0548, 0.0672], ["Al", 0.9985, 0.7204, 0.4738], ["La", 0.0989, 0.0639, 0.8421], ["O", 0.29, 0.302, 0.3796], ["O", 0.3192, 0.5685, 0.785], ["O", 0.7271, 0.9934, 0.1199], ["O", 0.2546, 0.3793, 0.1597], ["Al", 0.1841, 0.6103, 0.8665], ["O", 0.1172, 0.0467, 0.6199], ["Al", 0.1692, 0.4763, 0.0871], ["Al", 0.3193, 0.8298, 0.909], ["La", 0.1314, 0.2388, 0.5448], ["Al", 0.6895, 0.3118, 0.2742], ["O", 0.4248, 0.3912, 0.9661], ["O", 0.6331, 0.4589, 0.9074], ["O", 0.2616, 0.921, 0.8059], ["O", 0.753, 0.8517, 0.8812], ["Al", 0.8288, 0.9723, 0.8204], ["O", 0.2847, 0.6932, 0.9596], ["O", 0.8839, 0.096, 0.8899], ["La", 0.2302, 0.4895, 0.3565], ["La", 0.4497, 0.2915, 0.4984], ["O", 0.7739, 0.3845, 0.5456]]}, "run_times": ["r²SCAN and HSE06 on the channel's crystal in our DFT code (8 atoms): 46 s on 16 vCPUs (Intel Xeon).", "melt, quench and vibrations of the glass with PET-MAD, 6 runs (100 atoms): 806 to 864 s each on 4 vCPUs (Intel Xeon).", "r²SCAN relaxation of the glass in our DFT code, 6 runs (100 atoms): 93 to 363 s each on 16 vCPUs (AMD EPYC, Intel Xeon).", "levels of the glass in our DFT code, once with HSE06 and twice with dielectric-dependent PBE0, 6 runs (100 atoms): 216 to 385 s each on 16 vCPUs (AMD EPYC).", "melt and quench of the insulator on the channel with PET-MAD, 10 runs (225 atoms): 512 to 1,559 s each on 16 vCPUs (AMD EPYC, Intel Xeon).", "r²SCAN relaxation of the stack in our DFT code, 10 runs (225 atoms): 307 to 963 s each on 16 vCPUs (AMD EPYC, Intel Xeon)."]}